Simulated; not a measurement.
{"formula": "CoPS3", "space_group": "C2/m", "property": "relaxed structure and ground state", "method": {"name": "r²SCAN+rVV10", "program": "dft", "in_general": "The crystal is relaxed with density functional theory in a plane-wave PAW code, using r²SCAN+rVV10, with spin. That is r²SCAN, a meta-GGA functional, with the nonlocal rVV10 term for dispersion forces. DFT starts from a learned potential's guess (PET-MAD or PET-OMat) where that lies near the starting structure, and from the starting structure too where the guess goes far. A few collinear magnetic orders are tried wherever a moment survives, and the relaxation keeps the starting symmetry unless such an order lowers it. All this is at 0 K, for perfectly ordered crystals, without zero-point energy, spin–orbit coupling or a Hubbard U."}, "structure": {"cell": {"a": 5.87, "b": 10.209, "c": 6.615, "beta": 107.44}, "sites": [["Co", "4g", 0, 0.169, 0], ["P", "4i", 0.4416, 0, 0.8278], ["S", "4i", 0.2427, 0, 0.241], ["S", "8j", 0.249, 0.169, 0.7568]], "relaxed_in": "r²SCAN+rVV10", "starting_structure": "a calculated one from the Materials Project", "before_relaxation": {"space_group": "C2/m", "cell": {"a": 5.77, "b": 9.993, "c": 6.86, "beta": 106.34}, "sites": [["Co", "4g", 0, 0.1667, 0], ["P", "4i", 0.4443, 0, 0.8357], ["S", "4i", 0.2189, 0, 0.2182], ["S", "8j", 0.25, 0.1773, 0.7826]]}}, "values": {"volume_Å3_per_atom": 18.91, "density_g_per_cm3": 3.27, "formation_energy_eV_per_atom": -0.374, "cohesive_energy_eV_per_atom": 3.93, "band_gap_eV": 0.85, "least_direct_gap_eV": 0.88, "magnetic_order": "antiferromagnetic", "net_spin_moment_μB_per_formula_unit": 0.0, "largest_atomic_spin_moment_μB": 2.44}, "notes_on_the_results": {"notes": ["Relaxed CoPS₃: space group C2/m, 10 atoms in the primitive cell, 18.91 Å³ per atom, 3.27 g/cm³", "Neighbours: Co has 6 S (2 at 2.46, 2 at 2.48 and 2 at 2.49 Å) [CoS₆ octahedron, angles 85 to 96°]. P has 3 S at 2.04 Å and 1 P at 2.17 Å. S1 has 1 P at 2.04 Å and 2 Co at 2.49 Å. S2 has 1 P at 2.04 Å and 2 Co at 2.46 and 2.48 Å. The shortest Co–Co distance is 3.37 Å.", "The strongest bonds, judged by their lengths, form layers, and the shortest contact between those is P–S at 3.70 Å.", "Formation energy: −0.374 eV per atom, from ferromagnetic fcc Co (space group Fm-3m, lower in r²SCAN+rVV10 than its usual form), black P (space group Cmce; measured enthalpies usually start from red P or else from white P, which lies higher) and orthorhombic S₈ (space group Fddd).", "Magnetism: antiferromagnetic, with no net moment. Spins are parallel out to 3.37 Å, and opposed in all of the Co–Co pairs at 3.45 Å. The moments within atomic spheres, whose radii are about 0.4 of each atom's shortest bond and so grow with it, are Co ±2.44, S2 ±0.06 μB.", "This is the lowest state found from 24 collinear starts. On one structure close to the final one, rougher runs with fewer k-points give the states these energies in meV per Co, by the share of Co–Co pairs that are opposed: this order (none at 3.39 Å, all at 3.41 Å and all at 6.60 Å), −38; none at 3.39 Å, all at 3.41 Å and none at 6.60 Å, −37; all at 3.39 Å, all at 3.41 Å and half at 6.60 Å, −25; none at 3.39 Å, none at 3.41 Å and all at 6.60 Å, −7.6; parallel, 0. With each relaxed and with the full k-points, this state lies 39 meV per Co below parallel spins. The list leaves out further states, from +10.0 up.", "Band gap (r²SCAN+rVV10): 0.85 eV, indirect. The least direct gap is 0.88 eV. That is in the zone of the magnetic cell, which is twice as large as the crystal's primitive cell and folds its bands."]}, "run_times": {"this_calculation": ["The learned potential PET-OMat, first guess at the structure, which DFT may not use (10 atoms): 9 s on 4 vCPUs (AMD EPYC).", "r²SCAN+rVV10 single point, 2 runs (10 atoms): 9 s (180 k-points, light settings) and 21 s (48 k-points, spin-polarised) on 4 vCPUs (Intel Xeon).", "r²SCAN+rVV10 single point, 28 runs (spin-polarised, light settings): from 4 s (10 atoms, 180 k-points) to 42 s (20 atoms, 96 k-points) on 16 vCPUs, summing to 5.4 min.", "r²SCAN+rVV10 relaxation, 12 runs (spin-polarised): from 11 s (20 atoms, 120 k-points, 2 steps) to 1.9 min (20 atoms, 270 k-points, 5 steps) on 16 vCPUs, summing to 6.3 min.", "r²SCAN+rVV10 relaxation (10 atoms, 100 k-points, spin-polarised, 11 steps): 5.0 min on 16 vCPUs (Intel Xeon).", "r²SCAN+rVV10 single point with band energies, 2 runs (20 atoms, 120 k-points, spin-polarised): 85 s (bands at 118 k-points) and 85 s (bands at 32 k-points) on 16 vCPUs (Intel Xeon).", "Together these used 5.3 vCPU-hours."]}}